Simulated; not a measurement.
{"formula": "C8H20Br2CoN4O4", "space_group": "P2_1/c", "property": "orbital make-up of the electronic states", "method": {"name": "r²SCAN+rVV10, with Löwdin's projections of the states", "program": "our DFT code", "known_error": "In our tests on 61 crystals, our DFT code and VASP agreed within 0.05 eV on a centre and 1 point on a share nine times in ten, but another choice of orbitals often changes a share by 10 to 60% of itself, and typically moves a centre by 0.1 eV, or by 0.3 for an early metal's d and 0.7 for a metal's p."}, "notes": ["Our DFT code projects the states on free atoms' orbitals, made orthogonal by Löwdin's method, and our own script averages over energy, so counts and shares are approximate.", "A shell's centre is the mean energy of the middle 80% of its filled states, over all its element's atoms, and its marks are the means around their 10% and 90% points. Its count includes its share of the bonds, so a formally empty shell has one too.", "What a shell has below the lowest energy that is counted, as in the 2s bands of N, O and F, is left out, so its count can be short.", "Energies are from the valence-band top, and states are counted down to −12 eV. A shell may have gaps between its marks, so its centre is a mean and needn't be a level. Weight in a distant band can pull a mark far out, and the centre too.", "The shares of the highest filled and the lowest empty state are means over any states that are degenerate with them. Those within 0.3 eV can differ, since a flatter band nearby can outweigh that state.", "The rest of the states lies in shells that aren't named, such as most elements' outer s, or in no orbital, as between the atoms. Most metals' empty p shells aren't projected on, so their neighbours' counts and shares take in part of that weight.", "These states are calculated without spin–orbit coupling, which would split Br 4p.", "The remaining notes are on the crystal's structure and ground state.", "Without a U, the gap in r²SCAN+rVV10 of a compound with moments on an open d shell can be several times too narrow.", "r²SCAN+rVV10 can choose the wrong magnetic order, or give one to a crystal that really has none."], "caution": "The crystal's structure or ground state is in some doubt; see the notes after the results.", "structure": {"cell": {"a": 7.534, "b": 11.943, "c": 8.761, "beta": 89.95}, "sites": [["N", "4e", 0.1144, 0.1637, 0.0097], ["N", "4e", 0.2118, 0.5645, 0.3675], ["H", "4e", 0.0568, 0.7031, 0.6356], ["H", "4e", 0.0773, 0.5843, 0.1743], ["H", "4e", 0.2855, 0.1366, 0.493], ["H", "4e", 0.3098, 0.1408, 0.1584], ["H", "4e", 0.3257, 0.6517, 0.0221], ["H", "4e", 0.1738, 0.1339, 0.6675], ["H", "4e", 0.3609, 0.5607, 0.5386], ["H", "4e", 0.4225, 0.7037, 0.1936], ["H", "4e", 0.4056, 0.1623, 0.6657], ["H", "4e", 0.4651, 0.5652, 0.137], ["Co", "2a", 0, 0, 0], ["C", "4e", 0.207, 0.5921, 0.2266], ["C", "4e", 0.2386, 0.2033, 0.0931], ["C", "4e", 0.281, 0.176, 0.6055], ["C", "4e", 0.3631, 0.6306, 0.1384], ["O", "4e", 0.0247, 0.2465, 0.9296], ["O", "4e", 0.381, 0.5722, 0.4288], ["Br", "4e", 0.1877, 0.562, 0.7456]], "relaxed_in": "r²SCAN+rVV10", "starting_structure": "a measured one from the Crystallography Open Database"}, "values": {"filled_shells": {"N 2p": {"electrons_per_atom": 3.3, "centre_eV": -5.33, "lower_mark_eV": -9.0, "upper_mark_eV": -1.5}, "H 1s": {"electrons_per_atom": 0.6, "centre_eV": -5.7, "lower_mark_eV": -9.6, "upper_mark_eV": -3.6}, "Co 3d": {"electrons_per_atom": 7.3, "centre_eV": -1.77, "lower_mark_eV": -4.1, "upper_mark_eV": 0.0}, "C 2p": {"electrons_per_atom": 2.9, "centre_eV": -5.23, "lower_mark_eV": -8.0, "upper_mark_eV": -2.1}, "O 2p": {"electrons_per_atom": 4.5, "centre_eV": -4.9, "lower_mark_eV": -9.4, "upper_mark_eV": -1.2}, "Br 4p": {"electrons_per_atom": 5.6, "centre_eV": -1.57, "lower_mark_eV": -2.8, "upper_mark_eV": -0.9}}, "shares_within_0.3_eV_of_the_valence_band_top_percent": {"Co 3d": 69, "N 2p": 10, "Br 4p": 7, "O 2p": 4, "C 2p": 4, "H 1s": 1, "the rest": 5}, "shares_within_0.3_eV_of_the_conduction_band_bottom_percent": {"Co 3d": 84, "C 2p": 11, "H 1s": 1, "Br 4p": 1, "N 2p": 1, "the rest": 1}, "shares_of_the_highest_filled_state_percent": {"Co 3d": 82, "Br 4p": 7, "C 2p": 3, "N 2p": 3, "O 2p": 2, "H 1s": 1, "the rest": 2}, "shares_of_the_lowest_empty_state_percent": {"Co 3d": 84, "C 2p": 11, "H 1s": 2, "Br 4p": 1, "N 2p": 1, "the rest": 2}}, "ground_state": {"method": "r²SCAN+rVV10", "program": "our DFT code", "energy_above_hull_meV_per_atom": 336, "magnetic_order": "antiferromagnetic", "kind_of_order_is_decided_in_this_method": false}, "notes_on_the_results": {"notes": ["The remaining notes are on the crystal's structure and ground state.", "The crystal's relaxation moved far from the starting structure.", "Its volume ends 7% smaller than in the measured structure from which it began. The calculation leaves out thermal and zero-point expansion.", "The magnetic order is undecided, since the lowest states are too close to rank with confidence. The spins lie 7.4 Å or more apart and hardly couple, so they would be paramagnetic at all but the lowest temperatures."]}, "run_times": {"this_property": ["Our DFT code, r²SCAN+rVV10 single point with density of states (78 atoms, 36 k-points, 280-point k-mesh for the density of states, spin-polarised): 13 min on 16 vCPUs (Intel Xeon)."]}}